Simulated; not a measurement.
{"formula": "Li6Hf2ZrN6", "space_group": "P-31m", "property": "spin–orbit splittings at the band edges", "method": {"name": "r²SCAN with spin–orbit coupling", "program": "dft", "known_error": "In our tests on 11 semiconductors with no atom heavier than tellurium, r²SCAN's split-off energies were typically 5% under the measured ones (in Carrier and Wei, arXiv:cond-mat/0403409), while its gaps are usually too narrow, and its spin splittings have had only one test against measurement (Sakano et al., arXiv:1205.3005)."}, "notes": ["The bands, and so the gap, were made self-consistent with spin–orbit coupling, with no atom moved.", "The crystal has an inversion, which with time reversal keeps every level twofold, so no band's spins are split.", "The remaining notes are on the crystal's structure and ground state.", "The gap in r²SCAN is typically 20 to 30% too narrow, by our tests."], "values": {"r²SCAN_gap_without_the_coupling_eV": 2.2, "r²SCAN_gap_with_the_coupling_eV": 2.17, "valence_top_at": "Γ", "conduction_bottom_at": "L", "valence_spin_splitting_meV": 0, "valence_spin_splitting_coefficient_α_eV_Å": 0, "conduction_spin_splitting_meV": 0, "conduction_spin_splitting_coefficient_α_eV_Å": 0}, "structure": {"cell": {"a": 5.639, "c": 5.424}, "sites": [["Li", "6k", 0.3335, 0, 0.3838], ["Hf", "2c", "1/3", "2/3", 0], ["Zr", "1a", 0, 0, 0], ["N", "6k", 0.3354, 0, 0.7779]], "relaxed_in": "r²SCAN", "starting_structure": "a calculated one, made by putting other elements into a structure from the Materials Project or the Crystallography Open Database and relaxing it with the learned potential PET-OMat"}, "ground_state": {"method": "r²SCAN", "program": "dft", "energy_above_hull_meV_per_atom": 1, "magnetic_order": "none"}, "notes_on_the_results": {"notes": ["Without the coupling, neither edge is a threefold level that lies clear of the other bands, so no split-off energy is given."]}, "run_times": {"this_property": ["r²SCAN+SOC single point with band energies (15 atoms, 80 k-points, with a search for the band edges over many further k-points): 8 s on 16 vCPUs (AMD EPYC)."]}}